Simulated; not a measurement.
{"formula": "Hf6AlSn", "space_group": "P4/mmm", "property": "Mössbauer parameters", "of": {"nucleus": "119Sn"}, "method": {"name": "r²SCAN", "program": "dft", "known_error": "In our tests its isomer shifts missed 27 measured ones by 0.12 mm/s on average, and its splittings were typically a quarter off, and too large for tin(II)."}, "notes": ["The parameters are for atoms at rest. Velocities are for the γ ray of 23.87 keV. The splitting has the sign of eQVzz, for the excited level's tabulated quadrupole moment Q of −132 mb (Stone, IAEA, INDC(NDS)-0833, 2021).", "The isomer shift is against CaSnO₃ or SnO₂, from the density at the nucleus by a straight line that is fitted to the measured shifts of 27 sites. How well it ranks similar crystals hasn't been tested.", "Spin–orbit coupling is left out, which can move the gradients at and beside Hf and Sn. In our tests it moved some heavy elements' by next to nothing, and Bi's in Bi₂Se₃ by over half."], "structure": {"cell": {"a": 4.344, "c": 8.837}, "sites": [["Hf", "1a", 0, 0, 0], ["Hf", "1b", 0, 0, 0.5], ["Hf", "4i", 0, 0.5, 0.242], ["Al", "1c", 0.5, 0.5, 0], ["Sn", "1d", 0.5, 0.5, 0.5]], "relaxed_in": "r²SCAN", "starting_structure": "a calculated one from the Alexandria database"}, "values": {"sites": {"Sn": {"isomer_shift_mm_per_s": 1.4, "quadrupole_splitting_mm_per_s": 0.02, "Vzz_1e21_V_per_m2": -0.28, "asymmetry": 0, "Vzz_axis": "along c"}}}, "ground_state": {"method": "r²SCAN", "program": "dft", "energy_above_hull_meV_per_atom": 38, "magnetic_order": "none"}, "notes_on_the_results": {"notes": ["By Löwdin's projections, Sn's valence shell holds 1.22 s and 3.13 p electrons, of which the p orbital along the axis of Vzz holds 1.05 electrons, and the two across it 1.04 each on average. These counts move charge from anions to cations, so they compare only between sites with like neighbours, and to about 0.03 electron. In our tests an imbalance of under 0.2 electron followed the gradient poorly. In a few test crystals an s electron was worth about +3.6 mm/s of shift, and a p electron −0.4."]}, "run_times": {"this_property": ["r²SCAN single point with electric field gradients (8 atoms, 2,352 k-points): 22 s on 16 vCPUs (AMD EPYC).", "r²SCAN single point with electric field gradients (8 atoms, 1,152 k-points): 38 s on 4 vCPUs (AMD EPYC).", "r²SCAN single point (8 atoms, 512 k-points): 29 s on 4 vCPUs (AMD EPYC).", "Together these used 10 vCPU-minutes."]}}